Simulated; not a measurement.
{"formula": "Cs2CaMgBi2", "space_group": "P-4m2", "property": "orbital make-up of the electronic states", "method": {"name": "r²SCAN+rVV10, with Löwdin's projections of the states", "program": "our DFT code", "known_error": "In our tests on 61 crystals, our DFT code and VASP agreed within 0.05 eV on a centre and 1 point on a share nine times in ten, but another choice of orbitals often changes a share by 10 to 60% of itself, and typically moves a centre by 0.1 eV, or by 0.3 for an early metal's d and 0.7 for a metal's p."}, "notes": ["Our DFT code projects the states on free atoms' orbitals, made orthogonal by Löwdin's method, and our own script averages over energy, so counts and shares are approximate.", "A shell's centre is the mean energy of the middle 80% of its filled states, over all its element's atoms, and its marks are the means around their 10% and 90% points. Its count includes its share of the bonds, so a formally empty shell has one too.", "Energies are from the valence-band top, and states are counted down to −17 eV. A shell may have gaps between its marks, so its centre is a mean and needn't be a level. Weight in a distant band can pull a mark far out, and the centre too.", "The shares of the highest filled and the lowest empty state are means over any states that are degenerate with them. Those within 0.3 eV can differ, since a flatter band nearby can outweigh that state.", "The empty d shell of Ca is projected on for the shares, and not for the counts.", "The empty d shell of Cs isn't projected on, so the other atoms' shares take in part of that weight.", "The d shell of Ca is wide enough to take in part of the neighbours' states, so its weight in the filled states can be too high.", "These states are calculated without spin–orbit coupling, which would split Bi 6p and Cs 5p.", "The remaining notes are on the crystal's structure and ground state.", "Without spin–orbit coupling, the gap in r²SCAN+rVV10 of a compound of Pb, Bi or Po can be far wider than the real one, as it is in PbTe and Bi₂Te₃.", "With spin–orbit coupling a gap in r²SCAN+rVV10 is usually too narrow, so it needn't be nearer the real one than the gap without."], "caution": "Some of these results are doubtful; see the notes after them.", "values": {"filled_shells": {"Cs 5p": {"electrons_per_atom": 6.0, "centre_eV": -9.32, "lower_mark_eV": -9.8, "upper_mark_eV": -9.0}, "Bi 6s": {"electrons_per_atom": 1.8, "centre_eV": -9.5, "lower_mark_eV": -10.0, "upper_mark_eV": -8.6}, "Bi 6p": {"electrons_per_atom": 4.8, "centre_eV": -0.83, "lower_mark_eV": -2.2, "upper_mark_eV": -0.2}}, "shares_within_0.3_eV_of_the_valence_band_top_percent": {"Bi 6p": 83, "Ca 3d": 12, "the rest": 6}, "shares_within_0.3_eV_of_the_conduction_band_bottom_percent": {"Bi 6s": 15, "Bi 6p": 11, "Ca 3d": 2, "the rest": 72}, "shares_of_the_highest_filled_state_percent": {"Bi 6p": 78, "Ca 3d": 19, "the rest": 3}, "shares_of_the_lowest_empty_state_percent": {"Bi 6s": 18, "Bi 6p": 5, "the rest": 76}}, "structure": {"cell": {"a": 5.222, "c": 8.988}, "sites": [["Cs", "2g", 0, 0.5, 0.3603], ["Ca", "1a", 0, 0, 0], ["Mg", "1b", 0.5, 0.5, 0], ["Bi", "2g", 0, 0.5, 0.8089]], "relaxed_in": "r²SCAN+rVV10", "starting_structure": "a calculated one from the Open Quantum Materials Database"}, "ground_state": {"method": "r²SCAN+rVV10", "program": "our DFT code", "energy_above_hull_meV_per_atom": 1, "magnetic_order": "none"}, "notes_on_the_results": {"notes": ["The highest energy at which Cs 5p holds most of the states is −8.88 eV, and the next band begins 6.00 eV above that.", "The rest of the states lies in shells that aren't named, such as most elements' outer s, or in no orbital, as between the atoms. At the conduction-band bottom it is so large that the named shells are a poor description. Most metals' empty p shells aren't projected on, so their neighbours' counts and shares take in part of that weight."]}, "run_times": {"this_property": ["Our DFT code, r²SCAN+rVV10 single point with density of states, 2 runs (6 atoms, 75 k-points, 847-point k-mesh for the density of states): 8 to 12 s each on 16 vCPUs (AMD EPYC).", "Of these, the runs added for the analysis of the shells (methods run: r²SCAN+rVV10) used 3.2 vCPU-minutes.", "Of these, the runs added for the analysis of the band edges (methods run: r²SCAN+rVV10) used 2.1 vCPU-minutes.", "A calculation may also rest on runs that weren't added for it."]}}